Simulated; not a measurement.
{"formula": "SrCa2Te3", "space_group": "P-3m1", "property": "refractive index and optical absorption", "method": {"name": "r²SCAN with spin–orbit coupling, by independent particles, with the shift that would give HSE06's gap without the coupling, and without excitons, local fields or phonons", "program": "dft", "known_error": "In our tests it missed 15 measured gaps of compounds of Tl, Pb or Bi by 0.4 eV on average, mostly too low, and eight refractive indices were 4% too high."}, "notes": ["Each transition is smeared by 0.1 eV, which limits how well an onset is placed.", "The onsets share the error of HSE06's gap. In our tests on 150 semiconductors to which it gave 1 to 4 eV, HSE06 missed the measured gap by 0.3 eV on average, and was up to about 1 eV too narrow in ionic ones.", "The remaining notes are on the crystal's structure and ground state.", "The gap in r²SCAN+rVV10 is typically 20 to 30% too narrow, by our tests.", "With spin–orbit coupling a gap in r²SCAN+rVV10 is usually too narrow, so it needn't be nearer the real one than the gap without."], "caution": "Some of these results are doubtful; see the notes after them.", "values": {"refractive_index_at_long_wavelengths": 2.39, "electronic_permittivity": 5.7, "refractive_index_at_589_nm": 2.57, "refractive_index_at_589_nm_by_polarisation": {"across c": 2.56, "along c": 2.57}, "birefringence_at_long_wavelengths": 0.002, "birefringence_at_589_nm": 0.003, "abbe_number": null, "onset_of_direct_absorption_at_1_per_μm_eV": 3.14, "onset_above_band_gap_eV": 1.1, "onset_of_direct_absorption_at_10_per_μm_eV": 3.37, "direct_absorption_at_589_nm_per_μm": 0, "efficiency_of_an_ideal_solar_cell_0.5_μm_thick_by_direct_absorption_percent": 1.9}, "structure": {"cell": {"a": 4.564, "c": 11.18}, "sites": [["Sr", "1a", 0, 0, 0], ["Ca", "2d", "1/3", "2/3", 0.3384], ["Te", "1b", 0, 0, 0.5], ["Te", "2d", "1/3", "2/3", 0.8222]], "relaxed_in": "r²SCAN+rVV10", "starting_structure": "a calculated one from the Open Quantum Materials Database"}, "ground_state": {"method": "r²SCAN+rVV10", "program": "dft", "energy_above_hull_meV_per_atom": 6, "magnetic_order": "none"}, "notes_on_the_results": {"notes": ["Every transition is moved up by 0.42 eV, which without the coupling would make the least direct gap 3.35 eV, as in HSE06. The coupling narrows r²SCAN's least direct gap by 0.20 eV, to 2.73 eV, which the shift makes 3.14 eV. It narrows r²SCAN's band gap by 0.27 eV, and the same change turns the 2.31 eV in HSE06 into 2.04 eV.", "Up to 10 eV, the mean ε₂, smoothed by 0.1 eV, has a peak of 9.3 at 5.7 eV.", "The mean index rises by 0.1611 from 656 to 486 nm, for an Abbe number of 9.7, which doesn't count, since with phonons the crystal would absorb some of that light across its indirect gap.", "Sunlight (AM1.5G) offers 13.7 mA/cm² above the band gap of 2.04 eV, of which a film 500 nm thick on a mirror, with no reflection at its front, absorbs 1.2 by direct transitions. With only the radiative loss of a perfect absorber with that gap, a film's efficiency would be 1.9%. With so indirect a gap a real film also absorbs with a phonon's help, as silicon does, and could be far more efficient.", "Without the coupling, by the same functional and shift, absorption would reach 1 per μm at 3.35 eV, which is 1.04 eV above its band gap of 2.31 eV; the index at 589 nm would be 2.55; a film's efficiency would be 1.3%."]}, "run_times": {"this_property": ["r²SCAN single point, 2 runs (6 atoms): 7 s (50 k-points) and 12 s (243 k-points) on 4 vCPUs (AMD EPYC).", "r²SCAN single point with band energies, 2 runs (6 atoms, 50 k-points): 10 s (bands at 20 k-points) and 15 s (bands at 52 k-points) on 4 vCPUs (AMD EPYC).", "HSE06 single point with band energies (6 atoms, 50 k-points, bands at 1 k-point): 10 s on 16 vCPUs (AMD EPYC).", "r²SCAN+SOC single point with band energies (6 atoms, 50 k-points, with a search for the band edges over many further k-points): 6 s on 16 vCPUs (AMD EPYC).", "r²SCAN+SOC single point with independent-particle optics (6 atoms, 144 k-points, 9,216-point k-mesh for the optics, 180 bands): 7.0 min on 16 vCPUs (AMD EPYC).", "r²SCAN single point with independent-particle optics (6 atoms, 144 k-points, 9,216-point k-mesh for the optics, 90 bands): 52 s on 16 vCPUs (AMD EPYC).", "r²SCAN single point with independent-particle optics (6 atoms, 72 k-points, 90 bands, k·p interpolation between the k-points): 39 s on 4 vCPUs (AMD EPYC).", "Together these used 2.3 vCPU-hours."]}}